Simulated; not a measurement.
{"formula": "Cu2CrTe4", "space_group": "I-42m", "property": "relaxed structure and formation energy", "method": {"name": "r²SCAN+rVV10", "program": "dft", "known_error": "On layered crystals in our tests, it missed measured formation enthalpies by 0.08 eV per atom and volumes by 1.9% on average. Its competing phases and elements may have used one too. Put on one zero, their energies agreed within 0.13 meV per atom in nine of ten, but about one magnetic run in fifty ended in another state."}, "notes": ["A learned potential took the relaxation's first steps, and DFT finished it. No distortion of lower symmetry was looked for, except any that an order of spins or orbitals brings, so the crystal may be unstable against one.", "The values with spin–orbit coupling rest on a further run, with no atom moved and the spins started along c. All the others leave it out.", "The hull is built from a list of measured and predicted phases of these elements, in the same method. Most of those were relaxed by a learned potential and then loosely by DFT, which in a few left the potential's cell as it was.", "In our tests the cohesive energies of 22 transition metals missed by 0.4 eV per atom on average, and a compound carries its elements' errors in proportion.", "The states at the Fermi level are averaged over about 0.1 eV.", "The formation energy is relative to fcc Cu, antiferromagnetic bcc Cr and trigonal Te.", "Our list of phases has no other structure of this formula, so none was compared.", "r²SCAN+rVV10 can give a metal moments that are too large, or that the real one lacks, and can choose the wrong order."], "caution": "Some of these results are doubtful; see the notes after them.", "structure": {"cell": {"a": 5.635, "c": 11.615}, "sites": [["Cu", "4c", 0, 0.5, 0], ["Cr", "2a", 0, 0, 0], ["Te", "8i", 0.2507, 0.2507, 0.1353]], "relaxed_in": "r²SCAN+rVV10", "before_relaxation": {"source": "a guess, made by putting other elements into a structure that a learned potential had relaxed, and scaling its cell", "space_group": "I-42m", "cell": {"a": 5.828, "c": 11.739}, "sites": [["Cu", "4c", 0, 0.5, 0], ["Cr", "2a", 0, 0, 0], ["Te", "8i", 0.2414, 0.2414, 0.1259]]}}, "values": {"formation_energy_eV_per_atom": -0.032, "energy_above_hull_meV_per_atom": 193, "cohesive_energy_eV_per_atom": 3.18, "band_gap_eV": 0.0, "states_at_fermi_level_per_eV_per_atom": 0.4, "unenhanced_sommerfeld_coefficient_mJ_per_K2_per_mol_of_atoms": 0.94, "density_g_per_cm3": 6.21, "volume_Å3_per_atom": 26.34, "magnetic_order": "antiferromagnetic", "kind_of_order_is_decided_in_this_method": true, "net_moment_μB_per_formula_unit": 0.0, "formation_energy_with_spin_orbit_eV_per_atom": -0.032, "band_gap_with_spin_orbit_eV": 0.0, "states_at_fermi_level_with_spin_orbit_per_eV_per_atom": 0.4, "dimensions_of_bonding": 2, "is_polar": false, "nearest_neighbours_Å": {"Cr–Te": 2.54, "Cu–Te": 2.54}, "neighbours": {"Cu": "4 Te at 2.54 Å and 2 Cr at 2.82 Å [CuTe₄ tetrahedron, angles 103 to 113°]", "Cr": "4 Te at 2.54 Å and 4 Cu at 2.82 Å [CrTe₄ tetrahedron, angles 104 to 112°]", "Te": "2 Cu at 2.54 Å and 1 Cr at 2.54 Å"}, "shortest_distances_of_other_pairs_Å": {"Cu–Cu": 3.98}, "lowest_mixture_of_other_formulas": [{"formula": "CuCr2Te4", "space_group": "Fd-3m", "share_of_atoms": 0.5, "formation_energy_eV_per_atom": -0.391, "structure_is_from": "the Materials Project"}, {"formula": "CuTe", "space_group": "Pmmn", "share_of_atoms": 0.429, "formation_energy_eV_per_atom": -0.069, "structure_is_from": "the Materials Project"}, {"formula": "Te", "share_of_atoms": 0.071}], "energy_above_that_mixture_meV_per_atom": 193}, "notes_on_the_results": {"notes": ["Through its 4 Te, Cu shares edges with 2 Cr, and corners with 4 Cu (Cu–Te–Cu 103°). Through its 4 Te, Cr shares edges with 4 Cu.", "The strongest bonds, judged by their lengths, form layers, and the shortest contact between those is Te–Te at 3.88 Å.", "In its magnetic order, a distortion strains the crystal by up to 1.6% and shifts atoms by up to 0.02 Å, which is averaged out in the structure that is given."]}, "run_times": {"relaxation_and_ground_state": ["The learned potential PET-OMat, first guess at the structure, which DFT may not use (7 atoms): 11 s on 4 vCPUs (AMD EPYC).", "r²SCAN+rVV10 single point, 12 runs (7 atoms): from 10 s (245 k-points, light settings) to 33 s (245 k-points, spin-polarised, light settings) on 4 vCPUs (AMD EPYC), summing to 4.1 min.", "r²SCAN+rVV10 single point, 11 runs (spin-polarised, light settings): from 18 s (7 atoms, 8×8×8 k-mesh) to 2.8 min (28 atoms, 128 k-points) on 16 vCPUs (AMD EPYC), summing to 7.0 min.", "r²SCAN+rVV10 relaxation, 14 runs (spin-polarised): from 25 s (7 atoms, 200 k-points, 7 steps) to 2.0 min (14 atoms, 120 k-points, 7 steps) on 16 vCPUs (AMD EPYC), summing to 11 min.", "r²SCAN+rVV10 single point (28 atoms, 128 k-points, spin-polarised, light settings): 2.0 min on 16 vCPUs (AMD EPYC).", "r²SCAN+rVV10 single point with band energies (14 atoms, 240 k-points, bands at 183 k-points, spin-polarised): 2.1 min on 16 vCPUs (AMD EPYC).", "r²SCAN+rVV10 single point with density of states (14 atoms, 60 k-points, 480-point k-mesh for the density of states, spin-polarised): 60 s on 16 vCPUs (AMD EPYC).", "r²SCAN+rVV10+SOC single point with density of states (14 atoms, 60 k-points, 480-point k-mesh for the density of states): 13 min on 16 vCPUs (AMD EPYC).", "Together these used 9.9 vCPU-hours."]}}